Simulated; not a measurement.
{"formula": "LaVO4", "space_group": "P2_1/c", "property": "point defect", "of": {"defect": "La on V's site"}, "method": {"name": "r²SCAN supercell at one k-point, searched from several starting structures in PBEsol, relaxed in VASP, given its energies by single points in our DFT code, corrected for its size, and set against HSE06's band edges", "program": "VASP 6.6.1 for the supercells' structures, with our DFT code for their energies, our DFT code for the band edges and the permittivity, and pydefect 0.10.1 for the correction", "known_error": "This sort of defect wasn't checked systematically, but donors' levels deeper than 0.1 eV were 0.4 eV from measured ones on average, and anion vacancies' 0.6 eV; formation energies were 0.5 eV off for Schottky and Frenkel pairs, nearly all in halides, and a like calculation of neutral oxygen vacancies was 0.8 eV off. All those tests but the oxygen vacancies' had VASP's energies for the supercells, and not our DFT code's. The cells weren't relaxed again in our DFT code, which would usually change the energies only slightly."}, "notes": ["Charges from +4 to −2 were calculated, in a supercell of 72 atoms whose images lie 9.9 Å apart. There, at one mean-value k-point, away from Γ, VASP relaxed 25 defect structures with PBEsol, and then, with r²SCAN, the best at each charge that the defect held. A relaxation stops, often at its first step in the second functional, once it is predicted to gain under 4 meV more in the first or 8 meV in the second, and that gain is counted. One that runs out of steps may have up to 50 meV left. The size correction (after Kumagai and Oba) uses a static permittivity of 13.4 to 18.7 by axis.", "The remaining notes are on the crystal's structure and ground state.", "A real form can lie above another if it is made at high pressure or temperature. DFT can also misrank two forms, as r²SCAN puts rutile above anatase, and hcp Co above bcc.", "In our tests on thirteen oxides of pentavalent V, the gap in r²SCAN was from 13% narrower than the measured one to 30% wider, and more often wider."], "caution": "Some of these results are doubtful; see the notes after them.", "structure": {"cell": {"a": 6.724, "b": 7.29, "c": 8.4, "beta": 125.73}, "sites": [["La", "4e", 0.1756, 0.1564, 0.2781], ["V", "4e", 0.3138, 0.6649, 0.1988], ["O", "4e", 0.1116, 0.6562, 0.6141], ["O", "4e", 0.1814, 0.0016, 0.7541], ["O", "4e", 0.3424, 0.6054, 0.0181], ["O", "4e", 0.391, 0.2202, 0.1183]], "relaxed_in": "r²SCAN", "starting_structure": "a measured one from the Crystallography Open Database"}, "values": {"host_band_gap_eV": 5.15, "stable_charges": null, "transition_levels": [{"charges": "+4/+2", "above_valence_band_eV": null, "below_conduction_band_eV": null}, {"charges": "+2/+1", "above_valence_band_eV": null, "below_conduction_band_eV": null}, {"charges": "+1/0", "above_valence_band_eV": null, "below_conduction_band_eV": null}, {"charges": "0/-2", "above_valence_band_eV": null, "below_conduction_band_eV": null}], "formation_energy_with_fermi_level_at_valence_band_top_eV": {"+4": -2.54, "+3": -0.93, "+2": null, "+1": 1.69, "0": null, "-1": 6.36, "-2": 8.35}, "formation_energy_with_fermi_level_in_mid_gap_eV": null, "growth_for_these_energies": {"favours_the_defect": "most", "chemical_potentials_from_elements_at_0_K_eV": {"La": -7.56, "V": -7.7}, "in_equilibrium_with": ["O₂ gas at 1000 K and 1 bar", "solid La₂O₃ from the Materials Project"]}, "opposite_growth": {"chemical_potentials_from_elements_at_0_K_eV": {"La": -7.89, "V": -3.98}, "in_equilibrium_with": ["solid V₉O₁₇", "solid V₆O₁₃ from the Materials Project"], "adds_to_formation_energy_eV": 4.05}, "unpaired_electrons": {"+4": 0, "+2": 0, "+1": 1, "0": 0, "-2": 0}}, "ground_state": {"method": "r²SCAN", "program": "our DFT code", "energy_above_hull_meV_per_atom": 10, "magnetic_order": "none"}, "notes_on_the_results": {"notes": ["Aligned by the mean electrostatic potential, HSE06's valence-band top lies 0.67 eV below r²SCAN's, and its conduction-band bottom 0.58 eV above r²SCAN's, whose gap is 3.90 eV with the supercell's settings. Unless it is said below, a deep level stays put while those edges move, so its depth changes by that edge's shift.", "The formation energies and levels are from single points in our DFT code with r²SCAN, at the same k-point, on the structures that VASP relaxed: the perfect cell's and the defect's at charges of +4, +3, +2, +1, 0, −1 and −2. The elements' energies are our DFT code's too, as the chemical potentials are. The structures, the spins, the orbitals that decide which states count and the relaxation that follows a capture are VASP's. So are r²SCAN's own gap and band edges above.", "At a charge of −2, it has 4 O at 2.21 to 2.41 Å, where V had 4 O at 1.69 to 1.72 Å, and lies 0.6 Å off the site, and one O atom has moved 1.2 Å away from the defect's site. At a charge of +1, with one unpaired electron and 91% of the atoms' spin on three O, it has 5 O at 2.12 to 2.52 Å, where V had 4 O at 1.69 to 1.72 Å, and lies 1.0 Å off the site, and one O atom has moved 2.4 Å off its site, and two O have formed a bond of 1.38 Å. At a charge of +4, it has 9 O at 2.39 to 2.75 Å, where V had 4 O at 1.69 to 1.72 Å, and lies 1.6 Å off the site, and 2 O atoms have moved 1.1 to 1.5 Å off their sites, and two O have formed a bond of 1.46 Å.", "At a charge of 0 it or the atoms near it can rearrange, but the best such structure that was found misses being stable by 0.12 eV where it comes nearest: it has 4 O at 2.14 to 2.44 Å, where V had 4 O at 1.69 to 1.72 Å, and lies 0.9 Å off the site, and 2 O atoms have moved 1.2 to 1.3 Å off their sites, and two O have formed a bond of 1.50 Å.", "The following capture's numbers are only for information, and aren't settled, since the energy of one of its two charges isn't. At a charge of +1 the defect can capture an electron from the conduction-band bottom, which frees 2.81 eV. The atoms then rearrange, by 14.5 amu^½ Å in mass-weighted distance, and give 0.79 eV to phonons, so the emission peaks at 2.02 eV. Of that relaxation, 0.31 eV is the correction for the cell's size, mostly for the ions' polarisation beyond it. The motion and its forces are only those within the cell. An atom moves by 1.5 Å or more, so that distance is too long if a like site lies nearer. By the forces that set off that motion, the phonons' mean energy is 87 meV, and so the Huang–Rhys factor is 9.1. That makes the band 0.62 eV wide at half its height in the cold, and 0.64 eV at 300 K. The two states' parabolas cross 1.3 eV up, which is the classical barrier to capture without light. Any error in HSE06's gap passes into these energies. This capture is at the level (+1/0), 2.34 eV above the valence-band top and 2.81 eV below the conduction-band bottom. That isn't among the levels above, since the state at a charge of 0 misses being stable by 0.12 eV where it comes nearest. In that state, it has 4 O at 2.14 to 2.44 Å, where V had 4 O at 1.69 to 1.72 Å, and lies 0.9 Å off the site, and 2 O atoms have moved 1.2 to 1.3 Å off their sites, and two O have formed a bond of 1.50 Å.", "At a charge of +2 at least one starting structure didn't settle, or rearranged the whole cell, and is left out. Where La has a partly filled d or f shell, its levels are less sure, since r²SCAN misplaces such a shell.", "The closed shell at a charge of +2 came out unstable beside a stable open one, from whose structure it wasn't started. So a lower form or spin of it may have been missed, and its energy and levels aren't settled. The closed shell at a charge of 0 came out unstable beside a stable open one, from whose structure it wasn't started. So a lower form or spin of it may have been missed, and its energy and levels aren't settled. That charge may be the lowest in mid-gap, so the energy there isn't settled. A separate search, for the crystal's doping limits, found this defect lower, with a formation energy at the valence-band top of 12.90 eV at a charge of −3 (for a charged state, that is VASP's energy plus the two codes' difference in this study). So which charges are stable isn't settled, nor is any level or energy that this undercuts.", "These numbers aren't settled, and are only for information. The charges that came out stable are +4, +1 and −2. With the Fermi level at the valence-band top, the formation energy came out at 1.08 eV at a charge of +2 and 4.03 eV at 0. Counted from the valence-band top, the runs put the level (+4/+1) at 1.41 eV and the level (+1/−2) at 2.22 eV. In mid-gap the formation energy came out at 3.20 eV.", "O₂ is taken as no richer than at 1000 K and 1 bar, and all else is at 0 K. With the Fermi level less than 0.64 eV above the valence-band top, or less than 0.97 eV below the conduction-band bottom, its energy is below zero, so it would form until it had pushed the Fermi level back. The supercell's shape and volume were held, and the strain around this La reaches its images, so the formation energies may be too high or too low.", "The size correction reaches 2.4 eV, so the energy at a charge of +4 and +3 is less sure. Its structure at a charge of +2 isn't described here, and may differ by bonds that are broken or made. This La has no valence electron left to give once the defect's charge is −2, so at +4 the further holes are on the host's atoms. Only the nearest neighbours are listed, so longer bonds may be left out. In such a compound of V, HSE06's gap may be too wide as well as too narrow, and the levels' depths err with it. The edges' error also passes into the formation energies of charged states, and of those with a shallow or localised carrier.", "The remaining notes are on the crystal's structure and ground state.", "The crystal lies 10 meV per atom above another structure of this formula, one from the Materials Project in space group I4_1/amd."]}, "run_times": {"this_property": ["Our DFT code, r²SCAN single point, 9 runs: from 26 s (24 atoms, 36 k-points) to 74 s (72 atoms, 1 k-point) on 4 vCPUs (Intel Xeon), summing to 8.5 min.", "Our DFT code, HSE06 single point with band energies (24 atoms, 20 k-points, bands at 3 k-points): 2.5 min on 16 vCPUs (AMD EPYC).", "Our DFT code, r²SCAN single point with band energies (24 atoms, 60 k-points, bands at 4 k-points): 11 s on 16 vCPUs (AMD EPYC).", "Our DFT code, r²SCAN DFPT Γ-point phonons, permittivity and Born charges with their ground state (24 atoms, 36 k-points, further k-points of its own for the field's response): 1.7 min on 16 vCPUs (AMD EPYC).", "pydefect, finite-size charge corrections, 27 runs: 2 to 4 s each on 4 vCPUs, summing to 62 s.", "Its runs, timed or not, include those on the perfect crystal, and any on an element, but not those behind its hull of competing phases."]}}